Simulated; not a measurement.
{"formula": "Tl2LaNpSe4", "space_group": "P2/m", "property": "effective masses", "method": {"name": "r²SCAN+rVV10 without spin–orbit coupling or phonons, as the bare bands' conductivity masses, averaged over each edge's carriers at 300 K", "program": "The DFT code and BoltzTraP2 26.3.1", "known_error": "We have no test on magnets or on f bands, whose masses depend strongly on the functional."}, "notes": ["A carrier's mass is the harmonic mean over directions.", "The distance to the next band is the least at one k-point, among the states within 0.1 eV of the edge.", "The moments are held in their order, which a real crystal may have lost at 300 K. Another order, even of nearly the same energy, can halve or double a heavy mass.", "Values are capped at 50 mₑ. A heavier mass is only rough, and the interpolation's noise can make it far too light.", "In reality an actinide's 5f bands are much changed by spin–orbit coupling and by correlation, which are left out, so the figures for any edge that is made of them are only a rough guide.", "The remaining notes are on the crystal's structure and ground state.", "A partly filled 5f shell has several states in r²SCAN, and a calculation can end in one that is up to 0.1 eV per atom above the lowest, with another gap and another ranking of the magnetic orders.", "The ground state's moments on neptunium are the spins alone, without the orbital moments that spin–orbit coupling brings. The real moments on neptunium, and their order, may be quite different, or they may vanish.", "r²SCAN puts the filled 5f levels of neptunium too high and the empty ones too low, so the real gap may be much wider than r²SCAN's.", "With spin–orbit coupling a gap in r²SCAN+rVV10 is usually too narrow, so it needn't be nearer the real one than the gap without.", "r²SCAN+rVV10 can choose the wrong magnetic order, or give one to a crystal that really has none."], "values": {"electron_mass_mₑ": 1.0, "electron_masses_by_direction_mₑ": {"along b": 0.57, "at 10° from a": 1.2, "at 10° from the normal to the ab plane": 2.5}, "electron_density_of_states_mass_mₑ": 1.9, "effective_density_of_conduction_states_at_300_K_per_cm3": 6.5e+19, "distance_to_the_next_conduction_band_of_its_spin_eV": 0.09, "hole_mass_mₑ": 0.91, "hole_masses_by_direction_mₑ": {"along b": 0.3, "at 3° from c": "over 50", "at 3° from the normal to the bc plane": "over 50"}, "hole_density_of_states_mass_mₑ": 3.6, "effective_density_of_valence_states_at_300_K_per_cm3": 1.7e+20, "distance_to_the_next_valence_band_of_its_spin_eV": 0.25}, "structure": {"cell": {"a": 7.498, "b": 4.327, "c": 8.013, "beta": 108.16}, "sites": [["Tl", "1a", 0, 0, 0], ["Tl", "1e", 0.5, 0.5, 0], ["La", "1f", 0, 0.5, 0.5], ["Np", "1g", 0.5, 0, 0.5], ["Se", "2m", 0.2435, 0, 0.7138], ["Se", "2n", 0.2684, 0.5, 0.2889]], "relaxed_in": "r²SCAN+rVV10", "starting_structure": "a calculated one from the Alexandria database"}, "ground_state": {"method": "r²SCAN+rVV10", "program": "dft", "energy_above_hull_meV_per_atom": 1, "magnetic_order": "antiferromagnetic"}, "notes_on_the_results": {"notes": ["Holes: 0.30 mₑ along b, 200 at 3° from c and 390 at 3° from the normal to the bc plane, with a harmonic mean of 0.91. Their density-of-states mass, with all bands and valleys, is 3.63 mₑ. At the edge's own wavevector, the next band of its spin lies 0.34 eV lower. Among the states within 0.1 eV of the edge, that vertical distance falls to about 0.25 eV.", "The magnetic cell is twice as large as the crystal's primitive cell. That folds the bands, so the next band can be the same one, brought from another wavevector."]}, "run_times": {"this_property": ["r²SCAN+rVV10 single point with band energies, 6 runs (16 atoms, 80 k-points, spin-polarised): from 2.7 min (bands at 39 k-points) to 15 min (bands at 320 k-points) on 16 vCPUs, summing to 41 min.", "BoltzTraP2, band interpolation and Boltzmann transport (16 atoms, 18 bands, 490 irreducible k-points): 20 s on 4 vCPUs (Intel Xeon).", "Together these used 11 vCPU-hours."]}}